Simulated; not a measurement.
{"formula": "Ru3Sn7", "space_group": "Im-3m", "property": "relaxed structure and ground state", "method": {"name": "PBE+D3", "program": "dft", "in_general": "The crystal is relaxed with density functional theory in a plane-wave PAW code, using PBE+D3, with spin. That is PBE, a GGA functional, with the D3(BJ) correction for dispersion forces. DFT starts from a learned potential's guess (PET-MAD or PET-OMat) where that lies near the starting structure, and from the starting structure too where the guess goes far. A few collinear magnetic orders are tried wherever a moment survives, and the relaxation keeps the starting symmetry unless such an order lowers it. All this is at 0 K, for perfectly ordered crystals, without zero-point energy, spin–orbit coupling or a Hubbard U."}, "values": {"volume_Å3_per_atom": 20.56, "density_g_per_cm3": 9.16, "formation_energy_eV_per_atom": -0.23, "band_gap_eV": 0.0, "magnetic_order": "none"}, "structure": {"cell": {"a": 9.369}, "sites": [["Ru", "12e", 0.3451, 0, 0], ["Sn", "12d", 0.25, 0, 0.5], ["Sn", "16f", 0.1612, 0.1612, 0.1612]], "relaxed_in": "PBE+D3", "starting_structure": "a measured one from the Crystallography Open Database", "before_relaxation": {"space_group": "Im-3m", "cell": {"a": 9.353}, "sites": [["Ru", "12e", 0.3451, 0, 0], ["Sn", "12d", 0.25, 0, 0.5], ["Sn", "16f", 0.1611, 0.1611, 0.1611]]}}, "measured": ["Measured at an unlisted temperature: a = 9.353 Å (Eriksson and Lanner, Acta Crystallographica E, 2001; COD 2200583). The relaxed volume is 0.5% larger. In the measured cell, the relaxed fractional coordinates put every atom within 0.01 Å of its measured place."], "notes_on_the_results": {"notes": ["Relaxed Ru₃Sn₇: space group Im-3m, 20 atoms in the primitive cell, 20.56 Å³ per atom, 9.16 g/cm³", "Neighbours: Ru has 8 Sn (4 at 2.74 and 4 at 2.76 Å) and 1 Ru at 2.90 Å. Sn1 has 4 Ru at 2.76 Å and 4 Sn at 3.31 Å. Sn2 has 3 Ru at 2.74 Å and 4 Sn (1 at 2.88 and 3 at 3.02 Å).", "Formation energy: −0.230 eV per atom, from hcp Ru (space group P6_3/mmc) and white Sn (space group I4_1/amd; PBE+D3 puts this form 49 meV per atom lower than grey Sn).", "Magnetism: no moments. No lower state came from starting with parallel spins.", "Band gap (PBE+D3): none, so it is a metal. The density of states at the Fermi level, averaged over about 0.1 eV, is 0.43 per eV per atom."]}, "run_times": {"this_calculation": ["PBE+D3 single point, 5 runs (20 atoms): from 14 s (5×5×5 k-mesh, light settings) to 25 s (6×6×6 k-mesh) on 4 vCPUs (Intel Xeon), summing to 97 s.", "PBE+D3 relaxation (20 atoms, 4×4×4 k-mesh, 4 steps): 21 s on 4 vCPUs (Intel Xeon).", "PBE+D3 relaxation (20 atoms, 5×5×5 k-mesh, 4 steps): 22 s on 16 vCPUs (Intel Xeon).", "PBE+D3 single point with band energies (20 atoms, 5×5×5 k-mesh, bands at 29 k-points): 32 s on 4 vCPUs (Intel Xeon).", "s-dftd3, D3 dispersion energies at several volumes (20 atoms): 1 s on 4 vCPUs (Intel Xeon).", "Together these used 16 vCPU-minutes."]}}